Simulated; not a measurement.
{"material": "amorphous Si₉₂B₈ oxynitride with 59% N", "nominal_atomic_percent": {"B": 3.18, "N": 35.53, "O": 24.69, "Si": 36.6}, "how_its_cells_were_made": "The learned potential PET-MAD-S 1.6 cooled 6 melts of about 99 atoms (starting temperature 4000 to 4300 K) at 110 to 120 K/ps, with its pressure corrected to DFT's, to 45% of their starting temperature, and then to 300 K in a few ps. VASP, in r²SCAN+rVV10 without spin, then relaxed each glass's atoms and volume at 0 K. Springs kept the hot anions from pairing. So fast a quench leaves more disorder than a real glass has, and the composition may really crystallise or unmix.", "caution": "Some of these results are doubtful; see the notes after them.", "cells": 6, "density": {"method": "The volume that VASP's r²SCAN+rVV10 gave after the learned potential's quench.", "known_error": "It was 4% from the measured density (root mean square) in 45 oxide glasses and dense films.", "g_per_cm3": 2.76}, "thermal_conductivity": {"method": "Calculated by the harmonic theory of Allen and Feldman, in r²SCAN+rVV10 without spin, by our plane-wave PAW DFT code. That relaxed each cell's atoms again at its volume, to 0.003 eV/Å, and found its force constants by perturbation theory, at 500 eV and Γ. They were interpolated to 4×4×4 wavevectors, with the long-ranged forces of the Born charges. A mode's diffusivity sums its couplings to the others by the heat flux, and we gave that sum's delta function a Gaussian's standard deviation of 1.8 to 1.9 meV, which is four spacings of the lower half of the modes. The modes have Bose–Einstein statistics, and the structure is frozen at every temperature. Anharmonicity, the long free paths of sound waves, any electrons' heat and a film's interfaces are left out.", "known_error": "It usually reads low, and it failed its check on films. For about 55 bulk oxide glasses at room temperature, it gave a median 0.8 of the measured value, and 0.65 to 1.1 for eight in ten. About a quarter of those were measured as diffusivities, which we multiplied by our own heat capacities. For 19 oxide and nitride films the median was 0.8 too, but that range was 0.5 to 1.6, and it predicted the changes between one laboratory's films no better than assuming none. In–Zn and In–Ga–Zn oxides read 0.45 to 0.75, and no oxide of Hf or Zr could be checked. Other temperatures are nearly unchecked, and the cold values can be much lower still, as Si₃N₄'s was at 100 K.", "numerical_tests": "In tests on three to fourteen oxide cells each, other k-points, a higher cutoff or HSE06 moved the value at 300 K by under 2%. Twice the atoms moved Al₂O₃'s by 2%, and SiO₂'s by −1 ± 8%. VASP's force constants, with our own sum, agreed within 3% in two cells.", "cautions": ["Some of these results are doubtful; see the notes after them."], "at_300_k_w_per_m_k": 1.19, "its_standard_error_over_the_cells": 0.03, "by_cell_at_300_k_w_per_m_k": {"1": 1.23, "2": 1.11, "3": 1.31, "4": 1.13, "5": 1.23, "6": 1.13}, "thermal_diffusivity_at_300_k_mm2_per_s": 0.608, "by_temperature_w_per_m_k": {"100 K": 0.455, "150 K": 0.719, "200 K": 0.921, "250 K": 1.07, "300 K": 1.19, "400 K": 1.35, "500 K": 1.45, "600 K": 1.51}, "notes_on_the_results": {"cautions": ["In cells 1, 2, 3, 5 and 6, halving or doubling the Gaussian changes the value at 100 K by 11 to 14%."]}}, "minimum_thermal_conductivity": {"method": "Cahill and Pohl's formula, for comparison, with the speeds of sound from Voigt's averages of VASP's r²SCAN+rVV10 elastic constants. For those a learned potential proposed how the ions follow a strain.", "known_error": "For about 75 oxides and nitrides, the value at 300 K was a median 1.0 times the measured one, and 0.7 to 1.6 for eight in ten. Such cells' Young's moduli average about a fifth under the measured ones, so the speeds are probably a tenth low.", "longitudinal_and_transverse_speeds_km_per_s": [8.76, 5.06], "at_300_k_w_per_m_k": 1.5, "at_high_temperature_w_per_m_k": 2.0}, "thermodynamics": {"method": "Our harmonic sums over the same r²SCAN+rVV10 modes of our DFT code, at constant volume.", "known_error": "They weren't checked against measurements. They leave out anharmonicity, expansion, the glass transition and the configurational entropy.", "heat_capacity_j_per_g_k": {"100 K": 0.189, "150 K": 0.341, "200 K": 0.48, "250 K": 0.603, "300 K": 0.707, "400 K": 0.867, "500 K": 0.976, "600 K": 1.05}, "vibrational_entropy_at_300_k_j_per_k_and_mole_of_atoms": 10.9, "zero_point_energy_mev_per_atom": 111.0}, "vibrations": {"method": "Our sums over the same harmonic r²SCAN+rVV10 modes and Allen–Feldman diffusivities of our DFT code, with the cells pooled. A participation ratio is 1 where all atoms share a mode's energy equally.", "known_error": "They weren't checked against measurements. In four cells of various glasses, VASP's wavenumbers agreed within about 5 cm⁻¹ (root mean square). So small a cell describes the lowest band poorly, and overstates a localised mode's participation ratio.", "columns": ["per cent of the modes", "their mean diffusivity in mm²/s", "per cent of the conductivity at 300 K", "their mean participation ratio at Γ", "per cent of the infrared intensity at Γ, by the Born charges of every cell"], "by_wavenumber_per_cm": {"0 to 100": [1.6, 1.751, 8.4, 0.35, 0.0], "100 to 200": [8.5, 0.875, 21.2, 0.45, 0.3], "200 to 300": [11.7, 0.738, 22.6, 0.47, 1.0], "300 to 400": [12.8, 0.647, 19.5, 0.49, 2.8], "400 to 500": [11.7, 0.517, 12.4, 0.46, 6.3], "500 to 600": [7.5, 0.44, 5.7, 0.43, 4.6], "600 to 700": [7.4, 0.361, 3.8, 0.36, 4.0], "700 to 800": [8.4, 0.252, 2.4, 0.33, 11.0], "800 to 900": [8.3, 0.214, 1.6, 0.25, 22.1], "900 to 1000": [7.9, 0.227, 1.2, 0.21, 20.7], "1000 to 1100": [6.7, 0.254, 0.8, 0.2, 12.5], "1100 to 1200": [4.5, 0.237, 0.4, 0.12, 8.0], "1200 to 1300": [1.7, 0.132, 0.1, 0.05, 3.3], "1300 to 1400": [0.8, 0.072, 0.0, 0.04, 2.2], "1400 to 1500": [0.3, 0.054, 0.0, 0.02, 0.8], "1900 to 2000": [0.1, 0.006, 0.0, 0.02, 0.2]}}, "dielectric_response": {"method": "Perturbation theory in r²SCAN+rVV10 by our DFT code, on a shifted 2×2×2 mesh, with the ions' part from the harmonic modes at Γ. One soft mode can dominate that part in a cell, so these are medians over every cell.", "known_error": "These weren't themselves checked against measurements. In 356 oxide cells both constants were a median 2% above those of a method in VASP, whose static constant erred by about 25% against measured oxides. That one was 1.6 to 1.8 times too high for five of nine films with much La or Zr, and only 0.4 to 0.6 of the four highest measured constants, those of Nb₂O₅, SrTa₂O₆, LaLuO₃ and a bismuth borate.", "electronic_dielectric_constant": 3.27, "static_dielectric_constant": 6.43, "mean_born_charges_e": {"B": 2.12, "N": -2.24, "O": -1.87, "Si": 3.25}}, "notes_on_the_results": {"caution": ["In these cells, as last relaxed in r²SCAN+rVV10 by our DFT code, boron has only two neighbours within 2 Å at 1 of 19 sites. The learned potential's fast quench often leaves such atoms, which a real glass needn't have. In r²SCAN+rVV10, cells with them typically have a harmonic mode at 1,800 to 2,100 cm⁻¹, which cells without them lack."]}, "run_times": ["r²SCAN+rVV10 relaxation, perturbation theory with a field and Allen–Feldman sums in our DFT code, 6 runs (98 to 103 atoms): 291 to 385 s each on 16 vCPUs (AMD EPYC)."]}